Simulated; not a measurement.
{"formula": "Zr4Se5S", "space_group": "C2/m", "property": "plasma frequency and Fermi velocity", "method": {"name": "r²SCAN", "program": "The DFT code and BoltzTraP2 26.3.1", "known_error": "In our tests on 28 metals, its plasma frequencies missed the measured ones by 13% in the median and were mostly too high, most of all in the magnets Fe and FeSn, at 1.7 and 2.6 times the measured."}, "notes": ["BoltzTraP2 interpolated the bands from 6421 irreducible k-points. The sums over the Fermi surface are at 300 K, without spin–orbit coupling. The plasma frequency is Drude's, unscreened. All electrons are taken to have one mean free path λ, which isn't calculated. Correlations that make electrons heavier are left out."], "values": {"plasma_frequency_eV": 2.61, "rms_fermi_velocity_1e5_m_per_s": 4.91, "resistivity_times_mean_free_path_1e-16_ohm_m2": 37.9, "lowest_plasma_frequency_eV": 0.94, "highest_plasma_frequency_eV": 3.77, "resistivity_times_mean_free_path_along_best_axis_1e-16_ohm_m2": 19.3, "resistivity_times_mean_free_path_along_worst_axis_1e-16_ohm_m2": 281}, "structure": {"cell": {"a": 16.512, "b": 3.777, "c": 7.512, "beta": 102.34}, "sites": [["Zr", "4i", 0.1565, 0, 0.5796], ["Zr", "4i", 0.5001, 0, 0.7293], ["Se", "2a", 0, 0, 0], ["Se", "4i", 0.3291, 0, 0.6763], ["Se", "4i", 0.3345, 0, 0.166], ["S", "2c", 0, 0, 0.5]], "relaxed_in": "r²SCAN", "starting_structure": "a calculated one from the Alexandria database"}, "ground_state": {"method": "r²SCAN", "program": "dft", "energy_above_hull_meV_per_atom": 48, "magnetic_order": "none"}, "notes_on_the_results": {"notes": ["The plasma frequency is 3.77 eV along b, 2.30 at 3° from a and 0.94 at 3° from the normal to the ab plane, with a root mean square of 2.61. On their own k-mesh, these sums have 0.25 states per eV and atom at the Fermi level.", "The resistivity times λ is 19.3 × 10⁻¹⁶ Ω m² along b, 41.9 at 2° from a and 281 at 2° from the normal to the ab plane, with a harmonic mean of 37.9."]}, "run_times": {"this_property": ["r²SCAN single point with band energies, 13 runs (10 atoms, 240 k-points): from 8 s (bands at 86 k-points) to 39 s (bands at 1,605 k-points) on 16 vCPUs (AMD EPYC), summing to 5.6 min.", "BoltzTraP2, band interpolation and Boltzmann transport, 4 runs (10 atoms, 5 bands): from 2 s (86 irreducible k-points) to 16 s (2,018 irreducible k-points) on 4 vCPUs (AMD EPYC), summing to 23 s.", "BoltzTraP2, band interpolation and Boltzmann transport (10 atoms, 5 bands, 6,421 irreducible k-points): 1.8 min on 32 vCPUs (AMD EPYC).", "Together these used 2.5 vCPU-hours."]}}